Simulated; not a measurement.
{"formula": "CH5NaO6P2", "space_group": "P2_1/c", "property": "band gap under pressure", "method": {"name": "r²SCAN+rVV10, from cells of slightly less and more volume with the shape and atoms relaxed, at 0 K", "program": "dft", "known_error": "In our tests of r²SCAN on nine mostly stiff crystals without moments, the gap's dE/d ln V was on average 1.0 eV from the measured one and its dE/dP 7 meV per GPa, though a soft crystal's error per GPa can be many times that."}, "notes": ["The remaining notes are on the crystal's structure and ground state.", "The gap in r²SCAN+rVV10 is typically 20 to 30% too narrow, by our tests."], "values": {"gap_slope_with_pressure_meV_per_GPa": 156, "gap_slope_with_log_volume_eV": -4.15, "least_direct_gap_slope_with_log_volume_eV": -4.31, "hydrostatic_bulk_modulus_GPa": 26.6}, "structure": {"cell": {"a": 7.931, "b": 8.024, "c": 11.272, "beta": 123.01}, "sites": [["Na", "2a", 0, 0, 0], ["Na", "2d", 0.5, 0, 0.5], ["H", "4e", 0.0805, 0.2034, 0.352], ["H", "4e", 0.1754, 0.023, 0.5948], ["H", "4e", 0.2768, 0.7364, 0.5036], ["H", "4e", 0.2807, -0.0295, 0.7742], ["H", "4e", 0.3882, 0.544, 0.739], ["C", "4e", 0.213, 0.0721, 0.697], ["P", "4e", 0.0205, 0.6238, 0.8225], ["P", "4e", 0.4035, 0.2298, 0.7453], ["O", "4e", 0.0233, 0.1784, 0.825], ["O", "4e", 0.1154, 0.7277, 0.4279], ["O", "4e", 0.1556, 0.0262, 0.3748], ["O", "4e", 0.308, 0.1155, 0.1583], ["O", "4e", 0.4556, 0.6495, 0.7979], ["O", "4e", 0.478, 0.7442, 0.0957]], "relaxed_in": "r²SCAN+rVV10", "starting_structure": "a measured one from the Crystallography Open Database"}, "ground_state": {"method": "r²SCAN+rVV10", "program": "dft", "energy_above_hull_meV_per_atom": 30, "band_gap_eV": 6.54, "magnetic_order": "none"}, "notes_on_the_results": {"notes": ["With 2% less and more volume (steps of 0.02 in ln V), and the shape and atoms relaxed, the pressure changes by +0.57 and −0.49 GPa, which is a bulk modulus of 26.6 GPa. Each 1% of volume changes a by 0.36%, b by 0.29% and c by 0.51%, and the angles too.", "The r²SCAN+rVV10 gap changes by +85 meV when squeezed and by −81 meV when stretched, so dE/d ln V is −4.15 eV and dE/dP is 156.3 meV per GPa.", "The least direct gap changes by +89 meV when squeezed and by −84 meV when stretched, so its dE/d ln V is −4.31 eV and its dE/dP is 162.3 meV per GPa."]}, "run_times": {"this_property": ["r²SCAN+rVV10 relaxation in a fixed cell, 9 runs (60 atoms, 60 k-points): from 31 s (5 steps) to 75 s (9 steps) on 16 vCPUs (AMD EPYC), summing to 7.0 min.", "r²SCAN+rVV10 single point with band energies, 3 runs (60 atoms, 18 k-points, bands at 48 k-points): 19 to 24 s each on 16 vCPUs (AMD EPYC), summing to 66 s.", "Together these used 2.2 vCPU-hours."]}}